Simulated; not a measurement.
{"formula": "V5Mo4Ru", "space_group": "P4/mmm", "property": "Mössbauer parameters", "of": {"nucleus": "99Ru"}, "method": {"name": "r²SCAN", "program": "dft", "known_error": "In our tests its isomer shifts missed 11 measured ones by 0.06 mm/s on average, of a range of 1.9."}, "notes": ["The parameters are for atoms at rest. Velocities are for the γ ray of 89.4 keV. The coupling is eQVzz, for the excited level's tabulated quadrupole moment Q of +231 mb (Stone, IAEA, INDC(NDS)-0833, 2021).", "The isomer shift is against Ru metal, from the density at the nucleus by a straight line that is fitted to the measured shifts of 11 sites. Four of those are complex ions, which we calculated in salts of our own choice. We haven't compared this nucleus's calculated couplings with measured ones."], "structure": {"cell": {"a": 3.04, "c": 15.257}, "sites": [["V", "1a", 0, 0, 0], ["V", "2g", 0, 0, 0.2021], ["V", "2g", 0, 0, 0.4008], ["Mo", "2h", 0.5, 0.5, 0.1005], ["Mo", "2h", 0.5, 0.5, 0.3022], ["Ru", "1d", 0.5, 0.5, 0.5]], "relaxed_in": "r²SCAN", "starting_structure": "a calculated one from the Alexandria database"}, "values": {"sites": {"Ru": {"isomer_shift_mm_per_s": 0.06, "quadrupole_coupling_mm_per_s": -0.42, "Vzz_1e21_V_per_m2": -5.43, "asymmetry": 0, "Vzz_axis": "along c"}}}, "ground_state": {"method": "r²SCAN", "program": "dft", "energy_above_hull_meV_per_atom": 22, "magnetic_order": "none"}, "notes_on_the_results": {"notes": ["By Löwdin's projections, Ru's d orbitals hold 7.34 electrons, and dxy + dx²−y² − (dxz + dyz)/2 − dz² is −0.02, with z along the axis of Vzz. These counts move charge from anions to cations, so they compare only between sites with like neighbours, and to about 0.03 electron. A positive imbalance makes Vzz more positive, but uneven p orbitals, which aren't counted, often outweigh it."]}, "run_times": {"this_property": ["r²SCAN single point with electric field gradients (10 atoms, 2,888 k-points): 20 s on 16 vCPUs (AMD EPYC).", "r²SCAN single point with electric field gradients (10 atoms, 1,350 k-points): 56 s on 4 vCPUs (Intel Xeon).", "r²SCAN single point (10 atoms, 676 k-points): 34 s on 4 vCPUs (AMD EPYC).", "Together these used 11 vCPU-minutes."]}}